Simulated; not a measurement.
{"formula": "Hf2RuPdBi2", "space_group": "I-42d", "property": "point defect", "of": {"defect": "Te on Bi's site"}, "method": {"name": "HSE06 supercell at one k-point, with the atoms held where r²SCAN left them after a search in PBEsol, and corrected for its size", "program": "VASP 6.6.1, with our DFT code for the band gap and the permittivities, and pydefect 0.10.1 for the correction"}, "notes": ["Only the nearest neighbours are listed, so longer bonds may be left out.", "A shallow level's depth isn't the hybrid's own, since the model takes its mass and permittivity from the study in r²SCAN.", "The remaining notes are on the crystal's structure and ground state.", "Without spin–orbit coupling, the gap in r²SCAN of a compound of Pb, Bi or Po can be far wider than the real one, as it is in PbTe and Bi₂Te₃."], "caution": "Some of these results are doubtful; see the notes after them.", "structure": {"cell": {"a": 6.424, "c": 12.797}, "sites": [["Hf", "8d", 0.2403, 0.25, 0.125], ["Ru", "4a", 0, 0, 0], ["Pd", "4b", 0, 0, 0.5], ["Bi", "8d", 0.7517, 0.25, 0.125]], "relaxed_in": "r²SCAN", "starting_structure": "a calculated one from the Open Quantum Materials Database"}, "values": {"host_band_gap_eV": 0.55, "stable_charges": [1, 0], "further_charges_may_be_stable": true, "transition_levels": [{"charges": "+1/0", "above_valence_band_eV": 0.55, "below_conduction_band_eV": 0.0, "kind": "shallow donor"}]}, "ground_state": {"method": "r²SCAN", "program": "our DFT code", "energy_above_hull_meV_per_atom": 31, "magnetic_order": "none"}, "notes_on_the_results": {"notes": ["Charges from +1 to −1 were calculated, in a supercell of 60 atoms whose images lie 12.0 Å apart. There, at one mean-value k-point, away from Γ, VASP relaxed ten defect structures with PBEsol, and then, with r²SCAN, the best at each charge that the defect held. A relaxation stops, often at its first step in the second functional, once it is predicted to gain under 4 meV more in the first or 8 meV in the second, and that gain is counted. One that runs out of steps may have up to 50 meV left. The size correction (after Kumagai and Oba) uses a static permittivity of 25 to 26 by axis, from our DFT code's perturbation theory with r²SCAN. That functional gives this crystal a direct gap of only 0.34 eV, so the permittivity is a rough one, from a coarse k-mesh that avoids the points of high symmetry.", "VASP then ran HSE06 on two of the defect's structures and on the perfect cell, with the atoms held. Those are the states that were stable in r²SCAN or might become so, and the hybrid hasn't tested any other charge. The valence-band top is the perfect cell's highest level, moved by r²SCAN's step from its k-point to the true top, and the gap of 0.6 eV is HSE06's by our DFT code. These values leave out spin–orbit coupling, which widens the ground state's gap by 0.03 eV.", "As the Fermi level rises through the gap, the defect's charge goes from +1 to 0. (+1/0) is shallow: no deeper state of its electron was found, and a hydrogen-like model with a calculated band mass of 0.17 free-electron masses binds it by under 0.01 eV. No negative state was found to be stable in the gap.", "Counting from the valence-band top, the study from r²SCAN's energies, in the same gap, has (+1/0) shallow, under 0.01 eV from the conduction-band bottom by a hydrogen-like model.", "At a charge of +1, it has 2 Ru at 2.68 Å, 2 Pd at 2.74 Å and 6 Hf at 3.12 to 3.32 Å, where Bi had 2 Ru at 2.77 Å, 2 Pd at 2.78 Å and 6 Hf at 3.14 to 3.29 Å.", "In HSE06 some of the charge is in a band at a charge of 0, so that state is left out.", "This method can miss carriers that trap themselves on low-spin Co in its oxides, so it may miss one on Pd and Ru here, and a shallow level may in truth be deep. At a charge of −1 the extra electrons spread widely from each of the search's usual starting structures that settled in PBEsol, whose conduction band lies too low. So four distorted starting structures were relaxed again at a k-point where that band lies 0.34 eV higher. None gave a settled structure with those electrons localised in the gap. A DX centre isn't ruled out.", "These further numbers aren't settled. A state at a charge of 0 isn't counted, since some of the charge is in a band. If it is counted, then by HSE06's own states, at +1 and 0, (+1/0) lies 0.31 eV inside the conduction band. The energy of so spread an electron depends on the cell. At its one k-point, the perfect crystal's lowest empty level lies 0.52 eV above the conduction-band bottom, and the electron gains up to 0.10 eV by exchange with itself."], "on_the_method": {"known_error": "Twenty donors' levels were 0.13 eV from measured ones on average, but the eight deeper than 0.1 eV were 0.3 off and the worst 1.2."}}, "run_times": {"this_property": ["Our DFT code, r²SCAN single point (12 atoms, 32 k-points): 10 s on 4 vCPUs (AMD EPYC).", "Our DFT code, HSE06 single point with band energies (12 atoms, 75 k-points, bands at 2 k-points): 2.3 min on 16 vCPUs (AMD EPYC).", "Our DFT code, r²SCAN single point with band energies (12 atoms, 75 k-points, bands at 4 k-points): 17 s on 4 vCPUs (AMD EPYC).", "Our DFT code, r²SCAN DFPT permittivity and Born charges with their ground state (12 atoms, 32 k-points): 19 min on 4 vCPUs (AMD EPYC).", "Our DFT code, r²SCAN DFPT Γ-point phonons with their ground state (12 atoms, 32 k-points): 15 min on 16 vCPUs (AMD EPYC).", "pydefect, finite-size charge corrections, 10 runs: 2 s each on 4 vCPUs, summing to 20 s.", "Its runs, timed or not, include those on the perfect crystal, and the semilocal search for the defect's structures."]}}